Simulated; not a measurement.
{"formula": "Ti2NiIr2CuAl2", "space_group": "P-4m2", "property": "Bader charges", "method": {"name": "r²SCAN, with Bader's analysis of the density", "program": "our DFT code", "known_error": "In our tests on over 100 crystals, our DFT code's and VASP's mean charges of an element differed by 0.01 e in the median, and by about 0.3 e at most, in perchlorates, where our DFT code's match a calculation with all the electrons."}, "notes": ["A Bader charge is not an oxidation state: in a salt it's usually smaller, and in an alloy it also counts how the atoms share the space.", "Our own script averages the atoms' charges, and gives any maximum of the density on a bond between two like atoms of a non-metal or metalloid to those atoms.", "Electrons between the atoms, as in an electride, count as an atom's unless the density has a maximum there.", "The values leave out spin–orbit coupling."], "caution": "The crystal's structure or ground state is in some doubt; see the notes after the results.", "values": {"mean_charges_e": {"Ti": 1.51, "Ni": -0.61, "Ir": -2.85, "Cu": -0.53, "Al": 1.92}, "mean_basin_volumes_Å3": {"Ti": 9.0, "Ni": 14.1, "Ir": 26.0, "Cu": 13.8, "Al": 5.9}}, "structure": {"cell": {"a": 4.263, "c": 6.045}, "sites": [["Ti", "2g", 0, 0.5, 0.2478], ["Ni", "1a", 0, 0, 0], ["Ir", "1b", 0.5, 0.5, 0], ["Ir", "1d", 0, 0, 0.5], ["Cu", "1c", 0.5, 0.5, 0.5], ["Al", "2g", 0, 0.5, 0.7507]], "relaxed_in": "r²SCAN", "starting_structure": "a calculated one from the Open Quantum Materials Database"}, "ground_state": {"method": "r²SCAN", "program": "our DFT code", "energy_above_hull_meV_per_atom": 0, "magnetic_order": "antiferromagnetic"}, "notes_on_the_results": {"notes": ["The remaining notes are on the crystal's structure and ground state.", "Only some starts reach its moments, and DFT often gives such a metal moments that the real one lacks, so this one's may not be real."]}, "run_times": {"this_property": ["Our DFT code, r²SCAN single point with Bader charges (16 atoms, 384 k-points, spin-polarised): 53 s on 16 vCPUs (AMD EPYC)."]}}